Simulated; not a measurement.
{"formula": "PrPt", "space_group": "Pnma", "property": "relaxed structure and ground state", "method": {"name": "r²SCAN-L", "program": "VASP 6.6.1", "in_general": "The crystal is relaxed with density functional theory in VASP, a plane-wave PAW code, using r²SCAN-L, a meta-GGA functional that takes the density's Laplacian in place of the orbitals' kinetic energy, with spin. DFT starts from a learned potential's guess (PET-MAD or PET-OMat) where that lies near the starting structure, and from the starting structure too where the guess goes far. A few collinear magnetic orders are tried wherever a moment survives, and the relaxation keeps the starting symmetry unless such an order lowers it. All this is at 0 K, for perfectly ordered crystals, without zero-point energy, spin–orbit coupling, a Hubbard U or long-range dispersion forces. VASP gives the energies, forces and stresses, and our own optimiser moves the atoms and the cell, with the stress corrected for the finite cutoff. With moments it converges badly in VASP at these settings. In our tests on 16 small magnets a tenth of its runs failed, and only four crystals had a result after four or more hours on 16 CPUs. Four elements that it doesn't take here converged in it to energies that seem too low by over 0.1 eV per atom, and a compound could do the same.", "caveats": ["Holding 4f in the core can leave false steps in formation energy against La and Lu, which keep it in the valence. We haven't measured them in r²SCAN-L. A frozen 4f shell overstates the lanthanides' contraction. In our r²SCAN tests against measured cells, insulators' volumes were typically 2% too large with Pr or Nd and 1 to 2% too small with Dy to Tm, against 0.5% too large with Y, La or Lu.", "In our tests this functional took one or more elements, which it isn't run on, to energies that seem too low by over 0.1 eV per atom. A compound could do the same.", "Our PAW files hold the 4f electrons of Pr in the core, as those of a trivalent ion, so its 4f moments and levels are left out unless a method treats that shell by name."]}, "notes": ["Pr is calculated as trivalent, with its 4f electrons held in the core, so their moment and levels are left out.", "Holding 4f in the core can leave false steps in formation energy against La and Lu, which keep it in the valence. We haven't measured them in r²SCAN-L. A frozen 4f shell overstates the lanthanides' contraction. In our r²SCAN tests against measured cells, insulators' volumes were typically 2% too large with Pr or Nd and 1 to 2% too small with Dy to Tm, against 0.5% too large with Y, La or Lu."], "structure": {"cell": {"a": 7.431, "b": 4.633, "c": 5.775}, "sites": [["Pr", "4c", 0.1835, 0.25, 0.1413], ["Pt", "4c", 0.0448, 0.25, 0.6563]], "relaxed_in": "r²SCAN-L", "starting_structure": "a calculated one from the Materials Project", "before_relaxation": {"space_group": "Pnma", "cell": {"a": 7.418, "b": 4.619, "c": 5.744}, "sites": [["Pr", "4c", 0.1831, 0.25, 0.1381], ["Pt", "4c", 0.0444, 0.25, 0.6525]]}}, "values": {"volume_Å3_per_atom": 24.85, "density_g_per_cm3": 11.23, "formation_energy_eV_per_atom": -1.219, "band_gap_eV": 0.0, "magnetic_order_without_4f_moments": "none"}, "notes_on_the_results": {"notes": ["Relaxed PrPt: space group Pnma, 8 atoms in the primitive cell, 24.85 Å³ per atom, 11.23 g/cm³", "Neighbours: Pr has 7 Pt at 2.98 to 3.19 Å and 8 Pr (4 at 3.83, 2 at 3.92 and 2 at 3.93 Å). Pt has 7 Pr at 2.98 to 3.19 Å and 2 Pt at 3.01 Å.", "Formation energy: −1.219 eV per atom, from double hcp Pr (space group P6_3/mmc) and fcc Pt (space group Fm-3m).", "Magnetism: no moments. No lower state came from starting with parallel spins. Pr's 4f moment is left out, since its 4f electrons are held in the core.", "Band gap (r²SCAN-L): none, so it is a metal. The density of states at the Fermi level, averaged over about 0.1 eV, is 0.55 per eV per atom."]}, "run_times": {"this_calculation": ["VASP, r²SCAN-L single point, 3 runs (8 atoms, light settings): from 3.4 min (24 k-points, spin-polarised) to 28 min (120 k-points, spin-polarised) on 4 vCPUs (Intel Xeon), summing to 36 min.", "VASP, r²SCAN-L single point (8 atoms, 240 k-points): 5.8 min on 16 vCPUs (Intel Xeon).", "The learned potential PET-OMat, finite-difference Hessian to precondition DFT's relaxation, 2 runs (8 atoms): 8 to 9 s each on 4 vCPUs (Intel Xeon).", "VASP, r²SCAN-L relaxation, 2 runs (8 atoms): 16 min (96 k-points, 5 steps) and 27 min (240 k-points, 3 steps) on 16 vCPUs.", "VASP, r²SCAN-L single point with band energies (8 atoms, 240 k-points, bands at 138 k-points): 10 min on 16 vCPUs (Intel Xeon).", "Together these used 18 vCPU-hours."]}}